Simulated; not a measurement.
{"formula": "Na2PtO3", "space_group": "Fddd", "property": "Seebeck coefficient against doping and temperature", "of": {"carriers": "holes"}, "method": {"name": "Boltzmann equation at a constant relaxation time, on r²SCAN's bands with spin–orbit coupling", "program": "The DFT code and BoltzTraP2 26.3.1", "known_error": "In our only tests with gaps over 1 eV in r²SCAN, on three oxides and TiCoSb, whose gaps reach 2.2 eV, it fell short of all 14 measured coefficients, typically by a third. Our checks add no k-points between the lines that a note describes, so a value can occasionally be off by several times what they show, above all where many bands cross near an edge, as in a supercell."}, "notes": ["Each mass is that of one parabolic band with as many holes and the same conductivity or Seebeck coefficient.", "The values without an axis are for grains of all orientations side by side.", "While one sign of carrier conducts, the coefficient depends on how the relaxation time changes with energy, and not on its length. The second set of values has scattering in proportion to the density of states, which in doped crystals missed measurements by more, nearly always falling short, and sometimes had the wrong sign.", "Doping only moves the Fermi level in the static crystal's bands, which is crude at 10²¹ per cm³. Phonon drag and polarons are left out, and whether the crystal can be so doped or so heated isn't calculated.", "The remaining notes are on the crystal's structure and ground state.", "In our tests on compounds of Rh, Ir, Pd, Pt or Au with oxygen or a halogen, the gap in r²SCAN was typically 30 to 50% narrower than HSE06's, which may itself be too wide."], "caution": "Some of these results are doubtful; see the notes after them.", "values": {"net_doping_per_cm3": [1e+18, 1e+19, 1e+20, 1e+21], "seebeck_coefficient_microvolt_per_K": {"300 K": [706, 508, 312, 134], "600 K": [790, 592, 394, 199], "900 K": [826, 628, 430, 231]}, "seebeck_coefficient_with_scattering_by_density_of_states_microvolt_per_K": {"300 K": [620, 422, 229, 62], "600 K": [728, 530, 332, 142], "900 K": [781, 583, 385, 189]}, "seebeck_coefficient_by_axis_microvolt_per_K": {"a": {"300 K": [702, 504, 307, 122], "600 K": [797, 598, 401, 209], "900 K": [843, 644, 446, 251]}, "b": {"300 K": [707, 509, 314, 141], "600 K": [789, 590, 392, 197], "900 K": [820, 622, 423, 224]}, "c": {"300 K": [707, 508, 313, 130], "600 K": [787, 588, 390, 195], "900 K": [822, 624, 425, 227]}}, "conductivity_over_relaxation_time_1e18_per_ohm_m_s": {"300 K": [0.0075, 0.075, 0.73, 5.8], "600 K": [0.0039, 0.039, 0.38, 3.4], "900 K": [0.0025, 0.025, 0.24, 2.2]}, "conductivity_over_relaxation_time_by_axis_1e18_per_ohm_m_s": {"a": {"300 K": [0.0052, 0.052, 0.51, 3.9], "600 K": [0.0027, 0.026, 0.26, 2.3], "900 K": [0.0018, 0.018, 0.18, 1.7]}, "b": {"300 K": [0.011, 0.11, 1.0, 8.2], "600 K": [0.0055, 0.055, 0.54, 4.8], "900 K": [0.0035, 0.035, 0.34, 3.1]}, "c": {"300 K": [0.0067, 0.067, 0.66, 5.2], "600 K": [0.0034, 0.034, 0.34, 3.0], "900 K": [0.0022, 0.021, 0.21, 1.9]}}, "undoped_seebeck_coefficient_microvolt_per_K": {"900 K": -640}, "undoped_seebeck_coefficient_with_scattering_by_density_of_states_microvolt_per_K": {"900 K": -894}, "undoped_seebeck_coefficient_by_axis_microvolt_per_K": {"a": {"900 K": -682}, "b": {"900 K": -586}, "c": {"900 K": -678}}, "undoped_conductivity_over_relaxation_time_1e18_per_ohm_m_s": {"900 K": 6.2e-05}, "undoped_conductivity_over_relaxation_time_by_axis_1e18_per_ohm_m_s": {"a": {"900 K": 4.8e-05}, "b": {"900 K": 7.9e-05}, "c": {"900 K": 5.9e-05}}, "undoped_carriers_of_each_sign_per_cm3": {"900 K": 5800000000000000.0}, "fermi_level_below_the_valence_band_top_eV": {"300 K": [-0.15, -0.09, -0.02, 0.05], "600 K": [-0.37, -0.25, -0.13, -0.01], "900 K": [-0.62, -0.44, -0.26, -0.07]}, "conductivity_mass_in_electron_masses": {"300 K": [3.8, 3.8, 3.9, 4.9], "600 K": [7.3, 7.3, 7.4, 8.4], "900 K": [11, 11, 12, 13]}, "seebeck_mass_in_electron_masses": {"300 K": [5.2, 5.2, 5.2, 5.2], "600 K": [5.0, 5.0, 5.0, 4.8], "900 K": [4.4, 4.4, 4.4, 4.2]}, "highest_power_factor_over_relaxation_time_1e10_W_per_m_K2_s": {"300 K": 11, "600 K": 13, "900 K": 12}, "doping_at_that_power_factor_per_cm3": {"300 K": 6e+20, "600 K": 1e+21, "900 K": 1e+21}, "seebeck_coefficient_at_that_power_factor_microvolt_per_K": {"300 K": 172, "600 K": 199, "900 K": 231}, "gap_of_these_bands_eV": 1.95}, "structure": {"origin_choice": 2, "cell": {"a": 6.37, "b": 8.932, "c": 18.749}, "sites": [["Na", "16g", 0.125, 0.125, 0.0455], ["Na", "16g", 0.125, 0.125, 0.3692], ["Pt", "16g", 0.125, 0.125, 0.5414], ["O", "16e", 0.4154, 0.125, 0.125], ["O", "32h", 0.1018, 0.355, 0.7144]], "relaxed_in": "r²SCAN", "starting_structure": "a measured one from the Crystallography Open Database"}, "ground_state": {"method": "r²SCAN", "program": "dft", "energy_above_hull_meV_per_atom": 0, "magnetic_order": "none"}, "notes_on_the_results": {"notes": ["The bands have a gap of 1.95 eV, against a gap of 1.98 eV without spin–orbit coupling.", "Within 0.3 eV of their top, the valence bands have maxima at Γ (one valley), at a point near k = (0.72, 0, 0) (2 valleys, 0.02 eV lower), at a point near k = (0.4, 0.01, 0.99) (2 valleys, 0.12 eV lower), at a point near k = (0.46, 0.24, 0.01) (one valley, 0.21 eV lower) and further off at other points. Here k is in the reciprocal axes of the conventional cell. Valleys with a barrier of under 15 meV between them count as one. Where two bands cross, the interpolation can make the crossing look like a valley.", "The sums count the calculated bands' states within 1.2 eV of the band edges, with BoltzTraP2's limit on the Fermi function's argument (fd._FD_XMAX) set to 60. For the second set, our script finds the mean squared velocity at each energy in bins of 0.005 meV, on up to eight randomly shifted k-meshes.", "BoltzTraP2 interpolated the bands from 536 k-points that symmetry leaves distinct, and misses further points near the edges by about 1 meV. The crystal's lattice planes lie up to 9.4 Å apart, so each k-point near a band edge was put on a line of 16 across the zone, at right angles to those planes. As a check, the sums were repeated with lines of half as many, and with a Fourier series that is smoother from one line to the next, each time with other random shifts. That changes the given tables of Seebeck coefficients and conductivities by 3% or less, with a coefficient's size taken as at least 86 μV/K and at most 500.", "The undoped values hang on the gap, and the coefficient above all on the assumption that electrons and holes have the same relaxation time. At 900 K they hold only for a perfect crystal, since a real one's defects can outnumber so few carriers. At 300 and 600 K so few carriers cross the gap that they aren't given.", "The highest power factor is sought among the dopings of 10¹⁷ to 10²¹ per cm³ that give the coefficient the carriers' own sign, and leave the Fermi level within 0.5 eV of the gap. At 600 and 900 K it is still rising at one of those limits."]}, "run_times": {"this_property": ["r²SCAN+SOC single point with band energies, 3 runs (24 atoms, 48 k-points): from 13 s (bands at 8 k-points) to 45 s (bands at 109 k-points) on 16 vCPUs (AMD EPYC), summing to 82 s.", "r²SCAN+SOC single point with band energies, 3 runs (24 atoms, 48 k-points, bands at 140 k-points): 94 s to 2.3 min each on 16 vCPUs (Intel Xeon), summing to 5.9 min.", "BoltzTraP2, band interpolation and Boltzmann transport, 3 runs (24 atoms, 17 bands): from 18 s to 22 s (both of those: 536 irreducible k-points) on 4 vCPUs (AMD EPYC), summing to 58 s.", "BoltzTraP2, band interpolation and search for valleys (24 atoms, 17 bands, 122 irreducible k-points): 3 s on 4 vCPUs (Intel Xeon).", "Together these used 2.0 vCPU-hours."]}}